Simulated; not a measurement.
{"material": "amorphous P₀.₇Si₀.₃O₂.₃₅ on Ge", "family": "amorphous insulators on silicon, germanium and other cubic channels", "design": {"channel": "Ge", "host": "P", "guest": "Si", "share": 0.3, "nitrogen": 0}, "what": "one periodic stack of amorphous P₀.₇Si₀.₃O₂.₃₅ and Ge(001), with two interfaces", "formula": "Ge88O110P28Si12", "method": "A stack is periodic, with two abrupt interfaces on Ge(001), and has no native oxide, interlayer, hydrogen or fixed charge. The insulator has just enough extra anions to take the electrons of the faces' cut bonds. The insulator was melted and quenched between the faces by the learned potential PET-MAD, with every mass set to 25 u, under restraints that keep the channel whole, its back bonds free of anions, the anions apart and the film unpolarised. Then r²SCAN relaxed it for up to about eight steps at one k-point, with the channel's inner planes held, and lined up the two sides by the potentials at their atoms. The insulator's edges are medians over 5 cells of the glass alone, which PET-MAD quenched and r²SCAN relaxed. They are from PBE0 with 1/ε∞ of exact exchange, in one snapshot of PET-MAD's zero-point and 300 K vibrations. The channel's edges are HSE06's at r²SCAN's lattice, with the valence edge raised as spin–orbit coupling raises r²SCAN's. The code is our DFT code, but for the channel's lattice and spin–orbit shift and the glass's ε∞, which are VASP's.", "check_against_measurements": {"summary": "This method failed its check, against internal photoemission from one group on 12 channels and photoemission from seven groups on silicon. Between channels, a change in the insulator's conduction edge over the channel's valence edge was 0.68 eV off (root mean square), where 0.5 was allowed and predicting no change gives 0.70. A change of insulator was 0.69 eV off for electrons, against 0.64, and 0.87 for holes, against 0.92. Without silica, both were about twice as far off as predicting no change. Against internal photoemission, the conduction edges of insulators other than silica lay 0.5 eV too low on silicon, on average, and 0.5 eV too high on germanium. Barriers for holes were 0.7 eV too high on average, and Al₂O₃'s and HfO₂'s on silicon 0.9 to 2.3 eV too high. Nine of the alloy channels weren't compared, SiGe among them. The channel's gap, which the barrier for electrons subtracts, is unchecked, as are the density, the permittivity and the bonds.", "properties": {}}, "caveats": ["The potential feels no long-range field, and it sets where the ions near the interface end up, and so the interface's dipole. Melting eight pairs again in r²SCAN moved their mean barriers by up to 0.7 eV, and the standard errors leave that out.", "A stack has a gap if r²SCAN gives it over 0.3 eV at its one k-point. The others are averaged in, and the mean is unsound if they are the majority.", "By our own rule, a cell is partly crystallised if its cations' strongest Bragg peak is over half a perfect crystal's. Glassy ones have 0.15 to 0.4 of it, and some lie between.", "The hybrid's gaps of these glasses can miss those of real films by about 2 eV either way. Silica's is 9.9 eV against a measured 8.9 (Afanas'ev and Stesmans, 2000)."], "this_stack": {"electron_barrier_ev": null, "hole_barrier_ev": null, "r2scan_gap_at_one_k_point_ev": 0.052}, "mean_of_all_stacks": {"electron_barrier_ev": null, "hole_barrier_ev": null, "percent_with_a_gap": 30.0}, "partly_crystallised": false, "strongest_bragg_peak_of_the_cations": 0.219, "mean_atom_of_the_channel_faces": {"bonds_to_insulator_anions": 2.188, "bonds_to_insulator_cations": 0.0, "bonds_along_the_face": 0.0, "share_with_under_four_bonds": 0.0}, "largest_force_left_ev_angstrom": 0.598, "quench_ps": 13.8, "structure_from_learned_potential": {"lattice_angstrom": [[11.361, 0.0, 0.0], [0.0, 11.361, 0.0], [0.0, 0.0, 37.563]], "sites_fractional": [["Ge", 0.0127, 0.9742, 0.3779], ["Ge", 0.2003, 0.2102, 0.3754], ["Ge", 0.0301, 0.5069, 0.3729], ["Ge", 0.226, 0.7232, 0.3746], ["Ge", 0.5341, 0.022, 0.3811], ["Ge", 0.7536, 0.2237, 0.3776], ["Ge", 0.5021, 0.4786, 0.3806], ["Ge", 0.7911, 0.7755, 0.3781], ["Ge", 0.1298, 0.3661, 0.3357], ["Ge", 0.3744, 0.1199, 0.3441], ["Ge", 0.1304, 0.8648, 0.3355], ["Ge", 0.3803, 0.614, 0.3431], ["Ge", 0.6394, 0.3695, 0.3417], ["Ge", 0.8862, 0.1081, 0.3395], ["Ge", 0.6306, 0.8712, 0.3432], ["Ge", 0.8811, 0.622, 0.3404], ["Ge", 0.9944, 0.2466, 0.3016], ["Ge", 0.2548, 0.0002, 0.3027], ["Ge", 0.9977, 0.7468, 0.3009], ["Ge", 0.2548, 0.4993, 0.3022], ["Ge", 0.4987, 0.2504, 0.3049], ["Ge", 0.7473, 0.9977, 0.3028], ["Ge", 0.5, 0.7484, 0.3054], ["Ge", 0.751, 0.5014, 0.3033], ["Ge", 0.125, 0.125, 0.2646], ["Ge", 0.375, 0.375, 0.2646], ["Ge", 0.125, 0.625, 0.2646], ["Ge", 0.375, 0.875, 0.2646], ["Ge", 0.625, 0.125, 0.2646], ["Ge", 0.875, 0.375, 0.2646], ["Ge", 0.625, 0.625, 0.2646], ["Ge", 0.875, 0.875, 0.2646], ["Ge", 0.0, 0.0, 0.2268], ["Ge", 0.25, 0.25, 0.2268], ["Ge", 0.0, 0.5, 0.2268], ["Ge", 0.25, 0.75, 0.2268], ["Ge", 0.5, 0.0, 0.2268], ["Ge", 0.75, 0.25, 0.2268], ["Ge", 0.5, 0.5, 0.2268], ["Ge", 0.75, 0.75, 0.2268], ["Ge", 0.125, 0.375, 0.189], ["Ge", 0.375, 0.125, 0.189], ["Ge", 0.125, 0.875, 0.189], ["Ge", 0.375, 0.625, 0.189], ["Ge", 0.625, 0.375, 0.189], ["Ge", 0.875, 0.125, 0.189], ["Ge", 0.625, 0.875, 0.189], ["Ge", 0.875, 0.625, 0.189], ["Ge", 0.0, 0.25, 0.1512], ["Ge", 0.25, 0.0, 0.1512], ["Ge", 0.0, 0.75, 0.1512], ["Ge", 0.25, 0.5, 0.1512], ["Ge", 0.5, 0.25, 0.1512], ["Ge", 0.75, 0.0, 0.1512], ["Ge", 0.5, 0.75, 0.1512], ["Ge", 0.75, 0.5, 0.1512], ["Ge", 0.125, 0.125, 0.1134], ["Ge", 0.375, 0.375, 0.1134], ["Ge", 0.125, 0.625, 0.1134], ["Ge", 0.375, 0.875, 0.1134], ["Ge", 0.625, 0.125, 0.1134], ["Ge", 0.875, 0.375, 0.1134], ["Ge", 0.625, 0.625, 0.1134], ["Ge", 0.875, 0.875, 0.1134], ["Ge", 0.9967, 0.0002, 0.0745], ["Ge", 0.2514, 0.253, 0.0768], ["Ge", 0.0046, 0.4983, 0.0765], ["Ge", 0.2574, 0.7461, 0.0764], ["Ge", 0.5017, 0.0006, 0.073], ["Ge", 0.7552, 0.2438, 0.0739], ["Ge", 0.5052, 0.496, 0.075], ["Ge", 0.7467, 0.7589, 0.073], ["Ge", 0.1296, 0.3712, 0.0388], ["Ge", 0.3816, 0.1454, 0.0382], ["Ge", 0.1337, 0.8733, 0.041], ["Ge", 0.3839, 0.6225, 0.0381], ["Ge", 0.6359, 0.3793, 0.0364], ["Ge", 0.8545, 0.098, 0.0334], ["Ge", 0.638, 0.897, 0.0298], ["Ge", 0.8901, 0.6369, 0.0413], ["Ge", 0.9831, 0.2522, 0.0064], ["Ge", 0.2529, 0.0108, 0.0072], ["Ge", 0.0408, 0.7273, 0.0026], ["Ge", 0.2401, 0.5141, 0.0014], ["Ge", 0.5146, 0.2586, 0.9959], ["Ge", 0.6941, 0.0231, 0.9693], ["Ge", 0.5164, 0.7358, 0.9969], ["Ge", 0.7956, 0.4898, 0.005], ["O", 0.423, 0.7515, 0.9581], ["P", 0.3435, 0.4027, 0.8089], ["O", 0.381, 0.9951, 0.4886], ["O", 0.5755, 0.4894, 0.7592], ["O", 0.5883, 0.8172, 0.7728], ["O", 0.7841, 0.6585, 0.7285], ["O", 0.1823, 0.7833, 0.7129], ["O", 0.7771, 0.0215, 0.8855], ["O", 0.7786, 0.7806, 0.6681], ["O", 0.1157, 0.6255, 0.3888], ["O", 0.7456, 0.7077, 0.4188], ["O", 0.991, 0.783, 0.9625], ["O", 0.0899, 0.0906, 0.5748], ["P", 0.162, 0.0896, 0.6769], ["O", 0.9002, 0.5714, 0.782], ["P", 0.258, 0.3324, 0.6949], ["O", 0.6385, 0.1311, 0.3925], ["Si", 0.0298, 0.3095, 0.5044], ["O", 0.4748, 0.5386, 0.9197], ["P", 0.024, 0.9714, 0.8267], ["O", 0.1713, 0.339, 0.7293], ["P", 0.7867, 0.6321, 0.4515], ["P", 0.0994, 0.391, 0.8306], ["P", 0.5651, 0.524, 0.4594], ["Si", 0.263, 0.896, 0.7238], ["O", 0.7914, 0.8954, 0.9687], ["O", 0.8582, 0.7871, 0.9081], ["Si", 0.4966, 0.7659, 0.7428], ["P", 0.2034, 0.3908, 0.5281], ["P", 0.3377, 0.8557, 0.9495], ["P", 0.5869, 0.7811, 0.8671], ["O", 0.7383, 0.8848, 0.7301], ["O", 0.992, 0.1866, 0.5225], ["O", 0.6618, 0.6157, 0.4716], ["O", 0.6898, 0.5407, 0.9106], ["O", 0.9998, 0.4218, 0.4108], ["O", 0.0448, 0.2421, 0.9617], ["P", 0.868, 0.673, 0.761], ["O", 0.0382, 0.5005, 0.8498], ["O", 0.6049, 0.6297, 0.9677], ["O", 0.9559, 0.9689, 0.5329], ["P", 0.042, 0.0624, 0.5349], ["Si", 0.2664, 0.9474, 0.5123], ["O", 0.5534, 0.9124, 0.8747], ["O", 0.1616, 0.1562, 0.913], ["O", 0.1568, 0.0475, 0.5124], ["O", 0.2133, 0.9352, 0.7633], ["O", 0.1414, 0.5614, 0.731], ["O", 0.9362, 0.8937, 0.8485], ["O", 0.2272, 0.4506, 0.8278], ["P", 0.5864, 0.6087, 0.9277], ["O", 0.8762, 0.8983, 0.3898], ["O", 0.8804, 0.6771, 0.4736], ["O", 0.7168, 0.7895, 0.8545], ["O", 0.1303, 0.6118, 0.9867], ["O", 0.3442, 0.4492, 0.7676], ["O", 0.105, 0.2974, 0.8615], ["O", 0.9353, 0.1796, 0.8962], ["P", 0.5114, 0.9888, 0.9083], ["O", 0.5335, 0.5639, 0.42], ["O", 0.1732, 0.3046, 0.495], ["Si", 0.8988, 0.8627, 0.9423], ["O", 0.456, 0.5687, 0.4829], ["O", 0.1742, 0.0593, 0.6351], ["O", 0.4267, 0.654, 0.7611], ["O", 0.3089, 0.4871, 0.9594], ["O", 0.4208, 0.1822, 0.4456], ["O", 0.0731, 0.9173, 0.4213], ["O", 0.1329, 0.8823, 0.8241], ["O", 0.3671, 0.9406, 0.9817], ["O", 0.7908, 0.1234, 0.9453], ["Si", 0.0688, 0.1747, 0.8804], ["P", 0.091, 0.9965, 0.6066], ["P", 0.2943, 0.8734, 0.5722], ["O", 0.2675, 0.019, 0.4289], ["Si", 0.3584, 0.3, 0.4314], ["O", 0.8128, 0.2817, 0.4175], ["O", 0.4973, 0.1128, 0.9011], ["O", 0.052, 0.351, 0.797], ["O", 0.0649, 0.4157, 0.5336], ["P", 0.3255, 0.5225, 0.4739], ["O", 0.2152, 0.8227, 0.9448], ["O", 0.6006, 0.1362, 0.9857], ["O", 0.3653, 0.2788, 0.8145], ["O", 0.2036, 0.8717, 0.4743], ["O", 0.1746, 0.4314, 0.6765], ["O", 0.4901, 0.3556, 0.958], ["O", 0.2592, 0.5083, 0.5105], ["P", 0.8557, 0.0783, 0.9112], ["O", 0.8122, 0.4622, 0.8447], ["O", 0.5125, 0.7096, 0.8449], ["O", 0.2662, 0.5926, 0.447], ["O", 0.9802, 0.7345, 0.7433], ["O", 0.9088, 0.534, 0.9017], ["O", 0.978, 0.7133, 0.6455], ["O", 0.807, 0.7773, 0.7836], ["O", 0.2735, 0.3472, 0.5574], ["P", 0.9258, 0.81, 0.6656], ["O", 0.0782, 0.1202, 0.3847], ["P", 0.4635, 0.5267, 0.7736], ["O", 0.4412, 0.5038, 0.8164], ["O", 0.8898, 0.3708, 0.9992], ["O", 0.2661, 0.8084, 0.4129], ["P", 0.1649, 0.1804, 0.954], ["O", 0.0442, 0.0904, 0.6913], ["O", 0.9388, 0.347, 0.474], ["O", 0.3244, 0.9936, 0.5538], ["O", 0.2527, 0.0019, 0.6948], ["O", 0.2268, 0.2716, 0.4178], ["O", 0.3493, 0.3669, 0.9028], ["O", 0.9677, 0.438, 0.7087], ["O", 0.5898, 0.7288, 0.9082], ["O", 0.2324, 0.2101, 0.6759], ["P", 0.2285, 0.8469, 0.7957], ["O", 0.3756, 0.81, 0.5948], ["Si", 0.1186, 0.6977, 0.7416], ["Si", 0.8887, 0.3861, 0.4353], ["O", 0.4245, 0.3542, 0.3966], ["Si", 0.3969, 0.0429, 0.4491], ["O", 0.8055, 0.5045, 0.4356], ["O", 0.4923, 0.9744, 0.4243], ["O", 0.1788, 0.7256, 0.7804], ["O", 0.7227, 0.984, 0.7928], ["O", 0.952, 0.9879, 0.9266], ["Si", 0.7168, 0.7636, 0.706], ["O", 0.5776, 0.7357, 0.7082], ["O", 0.9744, 0.9635, 0.619], ["O", 0.0762, 0.0626, 0.854], ["P", 0.9062, 0.5349, 0.8583], ["O", 0.2522, 0.8187, 0.5349], ["P", 0.1976, 0.9015, 0.4354], ["O", 0.1684, 0.8926, 0.5928], ["O", 0.591, 0.9493, 0.9399], ["O", 0.3982, 0.8565, 0.7283], ["O", 0.1531, 0.0573, 0.9728], ["O", 0.8252, 0.5509, 0.9611], ["O", 0.3822, 0.3556, 0.6972], ["O", 0.3891, 0.9199, 0.9157], ["O", 0.7972, 0.3534, 0.9274], ["O", 0.3539, 0.3932, 0.4635], ["O", 0.9835, 0.0177, 0.7931], ["O", 0.9111, 0.6698, 0.8508], ["P", 0.3965, 0.4211, 0.9346], ["P", 0.8097, 0.4797, 0.9262], ["O", 0.2704, 0.2426, 0.9672], ["P", 0.093, 0.4463, 0.7124], ["O", 0.5957, 0.3999, 0.4624], ["Si", 0.8548, 0.7928, 0.8657], ["P", 0.7136, 0.879, 0.7714], ["O", 0.3467, 0.8413, 0.8099]]}, "structure_after_r2scan": {"lattice_angstrom": [[11.361, 0.0, 0.0], [0.0, 11.361, 0.0], [0.0, 0.0, 37.563]], "sites_fractional": [["Ge", 0.0145, 0.9802, 0.3769], ["Ge", 0.2047, 0.2155, 0.3751], ["Ge", 0.0263, 0.5108, 0.3735], ["Ge", 0.2225, 0.7217, 0.3771], ["Ge", 0.5348, 0.024, 0.3808], ["Ge", 0.7463, 0.2314, 0.3775], ["Ge", 0.5003, 0.4817, 0.3792], ["Ge", 0.7901, 0.7805, 0.3775], ["Ge", 0.1298, 0.3711, 0.3365], ["Ge", 0.3756, 0.1217, 0.3443], ["Ge", 0.133, 0.866, 0.3359], ["Ge", 0.3769, 0.6175, 0.3434], ["Ge", 0.6349, 0.3739, 0.3403], ["Ge", 0.8818, 0.1184, 0.3396], ["Ge", 0.6296, 0.8739, 0.3429], ["Ge", 0.8778, 0.623, 0.3409], ["Ge", 0.9963, 0.2492, 0.3017], ["Ge", 0.2563, 0.0014, 0.3027], ["Ge", 0.9984, 0.747, 0.3016], ["Ge", 0.2546, 0.5007, 0.3021], ["Ge", 0.4984, 0.2498, 0.3044], ["Ge", 0.7496, 0.9994, 0.303], ["Ge", 0.4997, 0.7496, 0.305], ["Ge", 0.7517, 0.5021, 0.3025], ["Ge", 0.125, 0.125, 0.2646], ["Ge", 0.375, 0.375, 0.2646], ["Ge", 0.125, 0.625, 0.2646], ["Ge", 0.375, 0.875, 0.2646], ["Ge", 0.625, 0.125, 0.2646], ["Ge", 0.875, 0.375, 0.2646], ["Ge", 0.625, 0.625, 0.2646], ["Ge", 0.875, 0.875, 0.2646], ["Ge", 0.0, 0.0, 0.2268], ["Ge", 0.25, 0.25, 0.2268], ["Ge", 0.0, 0.5, 0.2268], ["Ge", 0.25, 0.75, 0.2268], ["Ge", 0.5, 0.0, 0.2268], ["Ge", 0.75, 0.25, 0.2268], ["Ge", 0.5, 0.5, 0.2268], ["Ge", 0.75, 0.75, 0.2268], ["Ge", 0.125, 0.375, 0.189], ["Ge", 0.375, 0.125, 0.189], ["Ge", 0.125, 0.875, 0.189], ["Ge", 0.375, 0.625, 0.189], ["Ge", 0.625, 0.375, 0.189], ["Ge", 0.875, 0.125, 0.189], ["Ge", 0.625, 0.875, 0.189], ["Ge", 0.875, 0.625, 0.189], ["Ge", 0.0, 0.25, 0.1512], ["Ge", 0.25, 0.0, 0.1512], ["Ge", 0.0, 0.75, 0.1512], ["Ge", 0.25, 0.5, 0.1512], ["Ge", 0.5, 0.25, 0.1512], ["Ge", 0.75, 0.0, 0.1512], ["Ge", 0.5, 0.75, 0.1512], ["Ge", 0.75, 0.5, 0.1512], ["Ge", 0.125, 0.125, 0.1134], ["Ge", 0.375, 0.375, 0.1134], ["Ge", 0.125, 0.625, 0.1134], ["Ge", 0.375, 0.875, 0.1134], ["Ge", 0.625, 0.125, 0.1134], ["Ge", 0.875, 0.375, 0.1134], ["Ge", 0.625, 0.625, 0.1134], ["Ge", 0.875, 0.875, 0.1134], ["Ge", 0.9973, 0.0001, 0.0754], ["Ge", 0.2492, 0.2545, 0.0767], ["Ge", 0.0037, 0.4971, 0.0769], ["Ge", 0.2575, 0.7463, 0.0769], ["Ge", 0.5015, 0.9994, 0.0741], ["Ge", 0.754, 0.2436, 0.0747], ["Ge", 0.5013, 0.4967, 0.075], ["Ge", 0.7437, 0.757, 0.0752], ["Ge", 0.1231, 0.3692, 0.0377], ["Ge", 0.3737, 0.1365, 0.0387], ["Ge", 0.1315, 0.8712, 0.0415], ["Ge", 0.3781, 0.6235, 0.0372], ["Ge", 0.6293, 0.3749, 0.0369], ["Ge", 0.8452, 0.0875, 0.0361], ["Ge", 0.6538, 0.9076, 0.0336], ["Ge", 0.8829, 0.634, 0.0428], ["Ge", 0.9703, 0.246, 0.0084], ["Ge", 0.2413, 0.0108, 0.006], ["Ge", 0.0276, 0.731, 0.005], ["Ge", 0.2248, 0.5213, 0.002], ["Ge", 0.5062, 0.2491, 0.9986], ["Ge", 0.6579, 0.0355, 0.9535], ["Ge", 0.5049, 0.7515, 0.9975], ["Ge", 0.7866, 0.487, 0.0072], ["O", 0.3964, 0.758, 0.961], ["P", 0.3006, 0.3742, 0.8086], ["O", 0.3794, 0.9992, 0.4879], ["O", 0.5515, 0.4783, 0.7691], ["O", 0.5341, 0.7691, 0.7647], ["O", 0.7335, 0.5987, 0.7281], ["O", 0.1244, 0.7787, 0.7096], ["O", 0.7706, 0.0119, 0.8775], ["O", 0.7294, 0.697, 0.6631], ["O", 0.0989, 0.6384, 0.3894], ["O", 0.752, 0.7292, 0.4209], ["O", 0.9503, 0.8147, 0.9736], ["O", 0.0803, 0.0872, 0.5731], ["P", 0.1201, 0.0561, 0.6755], ["O", 0.873, 0.5496, 0.7818], ["P", 0.2029, 0.3096, 0.6945], ["O", 0.6381, 0.1329, 0.3931], ["Si", 0.0229, 0.3296, 0.5032], ["O", 0.47, 0.5253, 0.9234], ["P", 0.0097, 0.9466, 0.829], ["O", 0.1215, 0.3351, 0.7293], ["P", 0.7882, 0.6451, 0.4518], ["P", 0.0521, 0.3553, 0.8268], ["P", 0.5691, 0.5361, 0.4566], ["Si", 0.227, 0.8716, 0.7197], ["O", 0.7463, 0.9137, 0.9638], ["O", 0.8479, 0.7792, 0.9124], ["Si", 0.4455, 0.712, 0.7351], ["P", 0.1959, 0.4307, 0.5186], ["P", 0.3118, 0.8567, 0.9477], ["P", 0.5685, 0.7663, 0.8625], ["O", 0.6871, 0.8218, 0.7214], ["O", 0.9979, 0.2098, 0.5247], ["O", 0.6606, 0.6294, 0.4707], ["O", 0.6835, 0.5672, 0.9114], ["O", 0.9972, 0.4253, 0.4116], ["O", 0.0204, 0.242, 0.9617], ["P", 0.8206, 0.6357, 0.7581], ["O", 0.9956, 0.4638, 0.8481], ["O", 0.5904, 0.649, 0.9667], ["O", 0.9491, 0.9911, 0.5249], ["P", 0.0391, 0.0781, 0.5321], ["Si", 0.2634, 0.9591, 0.5118], ["O", 0.5158, 0.8948, 0.8655], ["O", 0.1396, 0.1458, 0.9147], ["O", 0.1575, 0.0646, 0.5113], ["O", 0.1995, 0.9116, 0.7611], ["O", 0.0988, 0.5548, 0.7259], ["O", 0.9341, 0.8563, 0.8509], ["O", 0.1683, 0.4209, 0.8136], ["P", 0.5675, 0.6153, 0.9278], ["O", 0.8764, 0.9052, 0.386], ["O", 0.8814, 0.6802, 0.4757], ["O", 0.7024, 0.7869, 0.8595], ["O", 0.112, 0.6159, 0.9862], ["O", 0.3337, 0.3872, 0.7669], ["O", 0.0956, 0.2754, 0.8587], ["O", 0.9196, 0.1784, 0.8921], ["P", 0.4669, 0.9747, 0.8971], ["O", 0.5523, 0.5695, 0.4161], ["O", 0.1633, 0.3276, 0.4905], ["Si", 0.8695, 0.8716, 0.9443], ["O", 0.4495, 0.5836, 0.4753], ["O", 0.1456, 0.0434, 0.634], ["O", 0.3729, 0.6018, 0.7535], ["O", 0.2948, 0.4892, 0.9603], ["O", 0.4254, 0.1813, 0.4446], ["O", 0.0697, 0.9267, 0.4207], ["O", 0.1273, 0.8725, 0.8235], ["O", 0.3462, 0.9621, 0.973], ["O", 0.7551, 0.1351, 0.9331], ["Si", 0.0566, 0.1582, 0.8794], ["P", 0.0744, 0.9831, 0.6019], ["P", 0.2932, 0.8789, 0.5704], ["O", 0.2688, 0.0209, 0.4273], ["Si", 0.3642, 0.2997, 0.4308], ["O", 0.803, 0.2948, 0.4168], ["O", 0.4413, 0.0953, 0.8881], ["O", 0.982, 0.2972, 0.8001], ["O", 0.0595, 0.4475, 0.5279], ["P", 0.3285, 0.5257, 0.4624], ["O", 0.1874, 0.8254, 0.9472], ["O", 0.587, 0.1182, 0.9854], ["O", 0.3227, 0.2627, 0.8257], ["O", 0.1932, 0.8855, 0.4747], ["O", 0.1287, 0.4111, 0.6741], ["O", 0.4673, 0.3484, 0.963], ["O", 0.2344, 0.541, 0.4926], ["P", 0.8368, 0.0773, 0.9043], ["O", 0.7647, 0.4445, 0.8462], ["O", 0.5161, 0.6855, 0.8377], ["O", 0.2934, 0.5675, 0.4271], ["O", 0.9184, 0.7071, 0.7361], ["O", 0.8809, 0.4824, 0.9031], ["O", 0.9487, 0.6964, 0.6501], ["O", 0.7505, 0.7365, 0.7792], ["O", 0.2814, 0.4109, 0.5463], ["P", 0.8496, 0.7785, 0.6532], ["O", 0.0816, 0.1254, 0.383], ["P", 0.4266, 0.4942, 0.7743], ["O", 0.3777, 0.4913, 0.8156], ["O", 0.8737, 0.3625, 0.0024], ["O", 0.2575, 0.8063, 0.4161], ["P", 0.1397, 0.1787, 0.9552], ["O", 0.0046, 0.0254, 0.6886], ["O", 0.9236, 0.3571, 0.4742], ["O", 0.3169, 0.0033, 0.5538], ["O", 0.2257, 0.9856, 0.6933], ["O", 0.2317, 0.2744, 0.4177], ["O", 0.3361, 0.3596, 0.9058], ["O", 0.9215, 0.4331, 0.7055], ["O", 0.5456, 0.7249, 0.9044], ["O", 0.1567, 0.1895, 0.6791], ["P", 0.1962, 0.8149, 0.7914], ["O", 0.3755, 0.8191, 0.5935], ["Si", 0.0596, 0.6886, 0.7362], ["Si", 0.8808, 0.3972, 0.4348], ["O", 0.4344, 0.3537, 0.397], ["Si", 0.3982, 0.0429, 0.448], ["O", 0.8044, 0.5203, 0.4335], ["O", 0.4926, 0.9719, 0.4237], ["O", 0.1089, 0.718, 0.7765], ["O", 0.6656, 0.9434, 0.7804], ["O", 0.9228, 0.9943, 0.927], ["Si", 0.6674, 0.6924, 0.7011], ["O", 0.5275, 0.6673, 0.7023], ["O", 0.9575, 0.9416, 0.6102], ["O", 0.0592, 0.0355, 0.858], ["P", 0.8681, 0.503, 0.8597], ["O", 0.2576, 0.8263, 0.5324], ["P", 0.1928, 0.9088, 0.4355], ["O", 0.1633, 0.8873, 0.5892], ["O", 0.5551, 0.9538, 0.9287], ["O", 0.3524, 0.8059, 0.7195], ["O", 0.1249, 0.0607, 0.977], ["O", 0.816, 0.5466, 0.9628], ["O", 0.3294, 0.3186, 0.6959], ["O", 0.357, 0.8957, 0.9095], ["O", 0.7179, 0.3633, 0.9377], ["O", 0.3596, 0.3925, 0.4637], ["O", 0.9566, 0.9954, 0.7974], ["O", 0.8799, 0.6393, 0.8575], ["P", 0.3812, 0.4151, 0.9376], ["P", 0.7751, 0.4746, 0.9298], ["O", 0.2455, 0.2409, 0.9681], ["P", 0.0476, 0.439, 0.7091], ["O", 0.5974, 0.4134, 0.4633], ["Si", 0.8403, 0.7707, 0.8696], ["P", 0.6585, 0.8314, 0.7625], ["O", 0.3098, 0.7719, 0.8032]]}, "definitions": "The barrier for holes is the channel's valence edge less the insulator's, and that for electrons is the insulator's conduction edge less the channel's. By our own rule, the glass's valence edge passes over one filled level for every 20 anions, which in oxides usually puts it 0.2 to 0.7 eV under the highest, and with nitrogen can put it further. Its conduction edge passes over up to as many empty levels that are spread over fewer than ten atoms.", "notes_on_the_results": {"why_null": "Most of this design's stacks have no gap, so charge can cross their interfaces and pin the line-up. The mean barriers are left null, as are those of each stack with no gap."}, "run_times": ["r²SCAN and HSE06 on the channel's crystal in our DFT code (8 atoms): 44 s on 16 vCPUs (Intel Xeon).", "melt, quench and vibrations of the glass with PET-MAD, 6 runs (114 atoms): 2,326 to 2,442 s each on 4 vCPUs (AMD EPYC).", "r²SCAN relaxation of the glass in our DFT code, 5 runs (114 atoms): 423 to 877 s each on 16 vCPUs (AMD EPYC, Intel Xeon).", "levels of the glass in our DFT code, once with HSE06 and twice with dielectric-dependent PBE0, 5 runs (114 atoms): 280 to 1,039 s each on 16 vCPUs (AMD EPYC, Intel Xeon).", "r²SCAN relaxation of the glass in our DFT code, with no result: 3,830 s on 16 vCPUs (AMD EPYC).", "melt and quench of the insulator on the channel with PET-MAD, 10 runs (238 atoms): 823 to 1,501 s each on 16 vCPUs (AMD EPYC, Intel Xeon).", "r²SCAN relaxation of the stack in our DFT code, 10 runs (238 atoms): 347 to 619 s each on 16 vCPUs (AMD EPYC, Intel Xeon)."]}